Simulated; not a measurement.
{"formula": "Mg2SiO4", "space_group": "Pnma", "property": "doping limits", "method": {"name": "r²SCAN supercells of the charged native defects, at one k-point, corrected for their size, and set against HSE06's band edges", "program": "VASP 6.6.1, with our DFT code for the band edges and the permittivity, and pydefect 0.10.1 for the correction", "known_error": "Where two crystals' limits differed by 0.75 eV or more, the one with the lower value had reached the higher measured carrier density in 26 of 26 p-type pairs, mostly against three oxides, and 36 of 47 n-type ones, and in wide gaps the limits can be too hopeful by 0.7 eV or more."}, "notes": ["The limits are from vacancies of Mg, Si and O; the vacancy of a whole SiO₄ ion; interstitial Mg, Si and O; the antisites O on Mg, O on Si, Mg on O, Si on O, Si on Mg and Mg on Si. Net charges are in brackets, with any spin. With its electrons paired, each is taken at its usual charges, or, if it has none, at growing charges of both signs, up to one that is too great for it, and beyond 4 only as far as its ions' full charges lead. Unpaired electrons are tried where one of those states has a level for them. A listed state needn't be the defect's stable one anywhere in the gap, and at a high charge may include carriers that the host traps beside it. No molecular ion was calculated as an interstitial. The supercell has 112 atoms, and its images lie 11.2 Å apart. There, at one mean-value k-point, away from Γ, VASP relaxed 125 defect structures with PBEsol, and then, with r²SCAN, each defect's best at each charge that it held. A relaxation stops, often at its first step in the second functional, once it is predicted to gain under 4 meV more in the first or 8 meV in the second, and that gain is counted. One that runs out of steps may have up to 50 meV left. The size correction (after Kumagai and Oba) uses a static permittivity of 6.7 to 7.2 by axis.", "A limit is the Fermi level at which the first of these native defects costs nothing, and says nothing of whether a dopant dissolves or is shallow.", "The remaining notes are on the crystal's structure and ground state.", "The gap in r²SCAN is typically 20 to 30% too narrow, by our tests."], "caution": "Some of these results are doubtful; see the notes after them.", "values": {"host_band_gap_eV": 6.7, "p_type_limit_above_valence_band_eV": 0.77, "n_type_limit_below_conduction_band_eV": 0.63, "growth_for_these_limits": "the best for each doping", "are_only_lower_bounds": true}, "structure": {"cell": {"a": 10.184, "b": 5.974, "c": 4.752}, "sites": [["Mg", "4a", 0, 0, 0], ["Mg", "4c", 0.2232, 0.25, 0.4913], ["Si", "4c", 0.4062, 0.25, 0.9259], ["O", "4c", 0.0535, 0.25, 0.7221], ["O", "4c", 0.4085, 0.25, 0.2659], ["O", "8d", 0.163, 0.5326, 0.2764]], "relaxed_in": "r²SCAN", "starting_structure": "a measured one from the Crystallography Open Database"}, "ground_state": {"method": "r²SCAN", "program": "our DFT code", "energy_above_hull_meV_per_atom": 0, "magnetic_order": "none"}, "notes_on_the_results": {"notes": ["Aligned by the mean electrostatic potential, HSE06's valence-band top lies 0.86 eV below r²SCAN's, and its conduction-band bottom 0.19 eV above r²SCAN's, whose gap is 5.65 eV with the supercell's settings. The chemical potentials are bounded by the crystal's competing phases, calculated in our DFT code with r²SCAN at 0 K, and by O₂ at 1000 K and 1 bar, with free energies from CODATA and the NIST-JANAF tables. Any lower form of its own formula is ignored.", "p-type limit: 0.77 eV, counted from the valence-band top into the gap. With the Fermi level there, interstitial Mg (2+) and Si on Mg (2+) cost nothing. This is in the growth that favours p-type doping most, with chemical potentials, counted from the elements at 0 K, of −5.02 eV for Mg, −7.10 eV for Si and −1.10 eV for O, in equilibrium with O₂ gas at 1000 K and 1 bar.", "In that growth, with the Fermi level at the valence-band top, the formation energies, in the order in which the donors would pin it, are −1.53 eV for interstitial Mg (2+), −1.53 eV for Si on Mg (2+), −1.18 eV for the O vacancy (2+), −1.39 eV for interstitial Si (4+), −1.00 eV for Mg on O (4+), −0.19 eV for the SiO₄ vacancy (4+), 2.85 eV for Si on O (6+), 1.62 eV for interstitial Si (3+, spin 1/2), 1.79 eV for Mg on O (3+, spin 1/2), 1.81 eV for the SiO₄ vacancy (3+, spin 1/2), 3.16 eV for Si on O (4+), 3.99 eV for Si on O (5+, spin 1/2), 3.81 eV for Mg on O (2+), 6.07 eV for Si on O (3+, spin 1/2), 3.24 eV for the O vacancy (+, spin 1/2), 4.61 eV for Si on Mg (+, spin 1/2), 9.39 eV for Si on O (2+), 6.12 eV for O on Si (+, spin 1/2), 6.14 eV for O on Mg (+, spin 1/2) and 14.02 eV for Si on O (+, spin 1/2). Where a defect costs more at a greater charge, by these energies it never takes that charge with the Fermi level in the gap. Interstitial Mg (2+) has 4 O at 1.87 to 1.97 Å, and one Mg atom has moved 1.5 Å away from it.", "n-type limit: 0.63 eV, counted from the conduction-band bottom into the gap. With the Fermi level there, the Mg vacancy (2−) costs nothing. This is in the growth that favours n-type doping most, with chemical potentials, counted from the elements at 0 K, of −1.11 eV for Mg, 0.00 eV for Si and −4.83 eV for O, in equilibrium with elemental Si and solid MgO from the Materials Project.", "In that growth, with the Fermi level at the conduction-band bottom, the formation energies, in the order in which the acceptors would pin it, are −1.27 eV for the Mg vacancy (2−), −0.49 eV for Mg on Si (2−), 0.94 eV for interstitial O (2−), 2.55 eV for O on Mg (4−), 2.68 eV for the Si vacancy (4−), 5.70 eV for O on Si (6−), 7.08 eV for O on Si (5−, spin 1/2), 4.33 eV for the Si vacancy (3−, spin 1/2), 4.61 eV for O on Mg (3−, spin 1/2), 7.60 eV for O on Si (4−), 4.11 eV for Si on O (2−), 10.91 eV for Mg on O (4−), 5.68 eV for O on Mg (2−), 9.38 eV for Mg on O (3−, spin 1/2), 3.19 eV for the Mg vacancy (−, spin 1/2), 9.73 eV for O on Si (3−, spin 1/2), 3.57 eV for Mg on Si (−, spin 1/2), 3.96 eV for interstitial O (−, spin 1/2), 8.25 eV for Mg on O (2−), 4.85 eV for Si on O (−, spin 1/2), 11.84 eV for O on Si (2−), 7.69 eV for Mg on O (−, spin 1/2), 9.21 eV for O on Mg (−, spin 1/2) and 14.43 eV for O on Si (−, spin 1/2). Where a defect costs more at a greater charge, by these energies it never takes that charge with the Fermi level in the gap. Around the Mg vacancy (2−), its 6 nearest O (at first 2.07 to 2.13 Å away) move about 0.15 Å outwards.", "HSE06 often falls short in a gap this wide. DD-RSH-CAM, a hybrid whose exact exchange follows the crystal's screening in r²SCAN, puts the band edges 9.1 eV apart, by our DFT code and without spin–orbit coupling. In oxides that is often 0.5 eV or more too wide. With its edges in place of HSE06's, the same defects would give a p-type limit of 2.54 eV and an n-type limit of 1.27 eV. That can't be trusted across so large a difference, but the limits from HSE06 are probably too hopeful.", "O on Mg (2+), O on Mg (4+), O on Mg (3+) and O on Si (2+) are left out, since each doesn't hold that charge here, and takes electrons from the valence band or from distant atoms. Si on O (4−) and Si on O (3−) are left out, since each doesn't hold that charge here, and gives electrons to the conduction band or to distant atoms. Whether a defect holds a charge was tested only in PBEsol or r²SCAN, so a state that is left out might be held with the Fermi level between r²SCAN's band edge and HSE06's. The p-type limit lies beyond r²SCAN's own band edge, so such a state could pin the Fermi level sooner. One of the runs for O on Si (6−) gave no usable energy, so a cheaper form may have been missed. A hole or an electron in a wide orbital that is made of a band's own states is taken to move with that band's edge from r²SCAN to HSE06. The formation energies above include that change, which is 0.19 eV for Si on Mg (+, spin 1/2).", "The remaining notes are on the crystal's structure and ground state.", "Only estimates put some other structures of this formula higher, so one may still be lower. They rest partly on a stored DFT result in ABINIT's r²SCAN, shifted by a fit to the scale of our DFT code's r²SCAN, and partly on structures that a learned potential relaxed, and DFT didn't."]}, "run_times": {"this_property": ["Our DFT code, r²SCAN single point (28 atoms, 36 k-points): 11 s on 4 vCPUs (AMD EPYC).", "Our DFT code, HSE06 single point (28 atoms, 16 k-points): 35 s on 16 vCPUs (AMD EPYC).", "Our DFT code, r²SCAN single point with band energies (28 atoms, 90 k-points, bands at 4 k-points): 19 s on 4 vCPUs (AMD EPYC).", "Our DFT code, r²SCAN DFPT Γ-point phonons, permittivity and Born charges with their ground state (28 atoms, 36 k-points, further k-points of its own for the field's response): 73 s on 16 vCPUs (Intel Xeon).", "pydefect, finite-size charge corrections, 169 runs: 2 to 3 s each on 4 vCPUs, summing to 6.8 min.", "Our DFT code, r²SCAN DFPT permittivity and Born charges with their ground state (28 atoms, 36 k-points, further k-points of its own for the field's response): 21 s on 16 vCPUs (AMD EPYC).", "Our DFT code, RPA@r²SCAN dielectric matrix at one q-point with its ground state (28 atoms, 2 k-points, 1,206 empty bands, 150 eV screening cutoff): 28 s on 16 vCPUs (AMD EPYC).", "Our DFT code, DD-RSH-CAM single point (28 atoms, 16 k-points): 45 s on 16 vCPUs (AMD EPYC).", "Its runs, timed or not, include those on the perfect crystal, and any on an element, but not those behind its hull of competing phases."]}}